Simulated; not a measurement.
{"material": "amorphous SiO₂/largely crystalline HfO₂ with an oxide layer of 50% Li and 50% Sn, at 3.6×10¹⁴ cations/cm²", "family": "thinner and thicker dipole layers between amorphous silica and largely crystalline hafnia", "design": {"dopant": "Sn", "codopant": "Li", "share": 50, "cations": 4}, "added_cations_1e14_per_cm2": {"Li": 1.81, "Sn": 1.81}, "method": "Learned potentials made this structure. NEP89 quenched the two films, and PET-MAD relaxed them, and then, with every mass set to 25 u, melted the middle of the stack at 5000 K, held it at 3200 K for 4.5 ps, cooled it to 1400 K in 9 ps and then to 100 K, and relaxed it. r²SCAN at 500 eV (PAW, Γ point, dipole correction) then relaxed it for up to 12 steps, towards 0.12 eV/Å. Atoms tagged 0 stayed where the potentials put them, and those tagged 2 moved as one body. The undoped stacks' and crystalline oxides' values were calculated beforehand in the DFT code, with the same PAW files. A threshold shift is the vacuum step of a blank, which is the same stack with a layer of HfO₂, less this stack's. The blank's layer has as many cations as this one. What HSE06 adds to the blank is taken from a blank with eight. No cell was tested for whether bonds still join the silica to the hafnia.", "check_against_measurements": "At this dose the method failed its check. With La, Al and Y, mean shifts from the blank were 0.165 V off, where predicting no shift gives 0.166, though the three came out in the measured order. From the stack with no layer, which wasn't the check's zero, they were 0.05 V off. The measured values were interpolated or scaled from other doses, and the other elements and quantities are unchecked at this one. No measured shift was compared for Li. No measured shift was compared for Sn.", "limits": "There is no silicon channel, gate metal or fixed charge, and the layer was put at the interface by hand. The potentials have no explicit long-range electrostatics. PET-MAD's energies favour large dipoles more than r²SCAN's do, so it probably exaggerates differences between layers. The slab's free faces can set its gap. The melt's height is fixed by an assumed volume for each oxide, which the added thickness mostly repeats.", "note": "This is one small glass. Its step scatters from glass to glass by 0.6 to 1.2 V, depending on the layer, so only the mean of many is a prediction. A state's shares are as the DFT code divides it among the atoms, and another division would give other shares.", "zero_of_the_shifts": "The blank only adds HfO₂ to HfO₂, which should shift nothing, yet its vacuum step lies 0.21 ± 0.05 V from that of the stack with no layer, for an unknown cause. So the zero of these shifts is unsure by about that much, and those from the blank were mostly more negative than the measured ones.", "threshold_shift_of_all_cells_V": {"mean": -0.306, "standard_error": 0.077, "cells": 124, "mean_from_the_stack_with_no_layer": -0.094}, "r2SCAN": {"vacuum_step_hafnia_less_silica_eV": -1.64, "slab_gap_eV": 3.848, "highest_filled_state_shares": {"O": 0.95, "Si": 0.0, "Hf": 0.04, "Sn": 0.01, "Li": 0.0}, "lowest_empty_state_shares": {"O": 0.57, "Si": 0.03, "Hf": 0.08, "Sn": 0.31, "Li": 0.01}, "threshold_shift_V": -0.212, "largest_force_left_eV_per_angstrom": 0.091, "dopants": {"Li": {"effective_coordination_number": 4.03, "oxygen_bond_angstrom": 2.067, "share_of_its_oxygens_on_Si": 0.5, "share_of_its_oxygens_on_Hf": 0.62}, "Sn": {"effective_coordination_number": 4.62, "oxygen_bond_angstrom": 2.006, "share_of_its_oxygens_on_Si": 0.44, "share_of_its_oxygens_on_Hf": 0.56}}, "Si_O_Si_bridges": 42, "oxygens_on_one_Si": 12, "O_O_bonds": 0}, "structure_from_the_learned_potentials": {"cell_angstrom": [10.5, 10.5, 27.0], "elements": "O O O O Si O Si O O O O O Si O O Si Si Si O Si Si O O O Si O Si O O Si O O O Si O O O O O Si Si O O Si O O O O O Si Si O O O O O O Si Si O Si O O O Si Si O O Si O O Si O O Hf Hf O O O O O O O O O Hf Hf O Hf O Hf Hf Hf Hf O O Hf O Hf O O O O O O O O Hf Hf O Hf Hf Hf O O O Hf O O O O O O Hf O Hf O O O O O O Hf Hf O O O Hf O O O O Hf Hf Sn Li Sn O O O O O Li", "tags": "101100001101111010111001000011101101111100010001011101000000111001010010112112121122211212111222212212111212222211222221211211111212212111122212111111111", "positions_angstrom": [[2.037, 7.347, 9.86], [8.443, 6.073, 7.565], [7.877, 6.722, 15.488], [5.719, 9.344, 14.078], [9.724, 2.888, 8.046], [2.887, 0.908, 7.75], [4.263, 3.494, 6.718], [10.034, 6.24, 5.555], [0.592, 9.836, 9.745], [0.899, 9.736, 13.872], [4.219, 4.968, 6.051], [10.013, 6.801, 9.832], [3.296, 1.798, 9.03], [4.213, 8.709, 9.378], [3.42, 5.138, 12.864], [7.697, 0.242, 5.576], [0.776, 0.378, 14.99], [8.454, 5.959, 5.931], [8.361, 3.726, 12.108], [4.632, 5.812, 12.019], [8.703, 6.721, 14.029], [3.634, 6.554, 7.913], [2.22, 6.694, 5.749], [10.374, 0.926, 11.619], [1.938, 1.7, 6.664], [7.77, 4.581, 5.341], [6.352, 8.117, 5.835], [4.83, 7.526, 5.691], [7.899, 5.362, 10.101], [5.072, 9.939, 10.023], [1.894, 1.77, 9.938], [3.028, 2.708, 5.962], [8.894, 8.813, 8.725], [9.085, 5.67, 9.033], [8.655, 2.882, 6.858], [9.687, 1.78, 9.282], [5.096, 7.212, 12.716], [5.976, 4.898, 11.91], [4.912, 1.827, 14.559], [0.422, 0.98, 10.08], [7.491, 9.409, 8.219], [9.236, 10.458, 5.132], [0.541, 7.594, 7.65], [1.681, 8.394, 13.307], [6.641, 9.567, 5.103], [3.904, 3.24, 8.31], [10.012, 4.357, 8.681], [6.588, 9.9, 9.461], [6.643, 8.289, 7.418], [3.584, 7.204, 9.398], [7.58, 5.051, 11.69], [4.258, 6.204, 10.469], [7.672, 0.173, 7.21], [0.727, 8.148, 11.954], [0.144, 10.117, 7.417], [0.609, 8.67, 5.248], [5.844, 3.1, 6.547], [0.024, 8.908, 8.498], [0.727, 7.261, 6.049], [7.322, 1.73, 5.024], [0.809, 6.952, 10.815], [2.313, 5.622, 17.75], [0.93, 5.58, 11.603], [1.306, 0.767, 5.492], [0.179, 10.134, 5.787], [4.79, 8.782, 12.885], [0.671, 2.4, 7.465], [8.042, 6.346, 12.603], [3.73, 6.478, 6.316], [7.495, 7.1, 5.289], [4.443, 0.93, 9.782], [7.357, 3.101, 5.93], [7.52, 8.713, 17.477], [2.41, 1.84, 18.018], [7.471, 7.122, 21.548], [1.329, 3.625, 17.782], [7.561, 5.479, 17.835], [8.619, 1.872, 21.976], [4.868, 7.011, 16.352], [8.945, 3.624, 20.163], [4.906, 0.098, 16.499], [10.342, 8.949, 18.414], [3.368, 5.369, 21.974], [0.971, 3.62, 19.97], [0.932, 8.872, 21.929], [1.301, 0.092, 17.9], [9.092, 1.912, 16.59], [8.62, 8.87, 21.976], [6.565, 3.57, 17.846], [6.219, 3.624, 19.964], [3.966, 5.27, 16.658], [3.946, 1.932, 16.358], [1.07, 7.298, 17.932], [7.471, 3.622, 21.55], [3.374, 8.876, 21.973], [6.178, 8.874, 21.918], [4.81, 8.874, 20.443], [10.424, 3.592, 16.386], [10.062, 8.873, 20.454], [3.374, 1.873, 21.972], [10.406, 10.243, 16.286], [3.69, 3.622, 20.155], [7.959, 3.53, 16.226], [10.2, 7.209, 16.485], [2.291, 8.854, 17.547], [3.695, 7.123, 20.163], [1.684, 7.047, 14.16], [4.81, 1.874, 20.443], [7.474, 0.121, 21.55], [0.93, 1.874, 21.931], [10.062, 1.873, 20.455], [2.224, 3.621, 21.553], [6.339, 0.07, 17.81], [10.117, 1.47, 14.651], [8.943, 7.126, 20.158], [6.174, 5.373, 21.92], [2.224, 7.122, 21.554], [6.221, 7.121, 19.962], [0.973, 7.125, 19.969], [5.044, 5.329, 18.353], [3.694, 0.125, 20.156], [2.675, 3.688, 16.152], [5.203, 3.702, 16.388], [2.228, 0.122, 21.555], [5.119, 1.933, 18.243], [6.25, 7.127, 17.815], [2.121, 0.78, 15.75], [10.345, 1.769, 18.209], [7.631, 1.77, 18.024], [0.926, 5.377, 21.922], [0.648, 3.342, 13.146], [8.616, 5.375, 21.973], [4.808, 5.372, 20.445], [1.434, 5.083, 13.391], [6.178, 1.875, 21.917], [5.176, 8.839, 18.4], [9.059, 8.338, 14.064], [9.171, 5.271, 16.513], [7.715, 0.283, 15.922], [8.947, 0.122, 20.164], [0.972, 0.121, 19.974], [6.222, 0.122, 19.964], [8.941, 8.716, 16.088], [10.058, 5.376, 20.449], [9.507, 2.298, 12.81], [4.053, 8.878, 16.78], [6.441, 0.664, 14.308], [10.324, 5.338, 18.288], [7.933, 1.043, 13.089], [5.176, 9.703, 11.609], [3.174, 8.945, 13.05], [9.839, 5.585, 14.395], [9.734, 9.6, 12.536]]}, "structure_after_r2SCAN": {"cell_angstrom": [10.5, 10.5, 27.0], "elements": "O O O O Si O Si O O O O O Si O O Si Si Si O Si Si O O O Si O Si O O Si O O O Si O O O O O Si Si O O Si O O O O O Si Si O O O O O O Si Si O Si O O O Si Si O O Si O O Si O O Hf Hf O O O O O O O O O Hf Hf O Hf O Hf Hf Hf Hf O O Hf O Hf O O O O O O O O Hf Hf O Hf Hf Hf O O O Hf O O O O O O Hf O Hf O O O O O O Hf Hf O O O Hf O O O O Hf Hf Sn Li Sn O O O O O Li", "tags": "101100001101111010111001000011101101111100010001011101000000111001010010112112121122211212111222212212111212222211222221211211111212212111122212111111111", "positions_angstrom": [[2.09, 7.302, 9.842], [8.443, 6.073, 7.565], [8.155, 6.577, 15.594], [5.912, 9.113, 14.01], [9.724, 2.888, 8.046], [2.887, 0.908, 7.75], [4.263, 3.494, 6.718], [10.034, 6.24, 5.555], [0.642, 9.808, 9.726], [1.096, 9.594, 13.818], [4.219, 4.968, 6.051], [10.043, 6.794, 9.819], [3.311, 1.791, 9.03], [4.252, 8.681, 9.409], [3.537, 4.999, 12.758], [7.697, 0.242, 5.576], [1.124, 0.288, 14.878], [8.454, 5.959, 5.931], [8.466, 3.607, 12.037], [4.739, 5.691, 11.921], [8.852, 6.581, 14.063], [3.634, 6.554, 7.913], [2.22, 6.694, 5.749], [10.454, 0.84, 11.591], [1.938, 1.7, 6.664], [7.77, 4.581, 5.341], [6.352, 8.117, 5.835], [4.83, 7.526, 5.691], [7.949, 5.358, 10.122], [5.1, 9.929, 10.03], [1.91, 1.77, 9.926], [3.028, 2.708, 5.962], [8.894, 8.814, 8.733], [9.098, 5.671, 9.026], [8.655, 2.882, 6.858], [9.71, 1.769, 9.285], [5.232, 7.08, 12.609], [6.058, 4.748, 11.842], [5.175, 1.654, 14.378], [0.459, 0.955, 10.048], [7.491, 9.409, 8.219], [9.236, 10.458, 5.132], [0.541, 7.594, 7.65], [1.838, 8.251, 13.225], [6.641, 9.567, 5.103], [3.904, 3.24, 8.31], [10.012, 4.357, 8.681], [6.602, 9.925, 9.448], [6.643, 8.289, 7.418], [3.632, 7.176, 9.394], [7.662, 4.938, 11.689], [4.329, 6.126, 10.399], [7.672, 0.173, 7.21], [0.819, 8.053, 11.924], [0.144, 10.117, 7.417], [0.609, 8.67, 5.248], [5.844, 3.1, 6.547], [0.024, 8.908, 8.498], [0.727, 7.261, 6.049], [7.322, 1.73, 5.024], [0.863, 6.876, 10.77], [2.796, 5.468, 17.599], [1.0, 5.485, 11.519], [1.306, 0.767, 5.492], [0.179, 10.134, 5.787], [4.947, 8.646, 12.811], [0.671, 2.4, 7.465], [8.092, 6.175, 12.701], [3.73, 6.478, 6.316], [7.495, 7.1, 5.289], [4.438, 0.904, 9.794], [7.357, 3.101, 5.93], [8.048, 8.552, 17.498], [2.9, 1.654, 17.874], [7.998, 6.944, 21.412], [1.79, 3.454, 17.658], [8.047, 5.259, 17.817], [9.145, 1.695, 21.84], [5.332, 6.832, 16.206], [9.472, 3.446, 20.027], [5.481, -0.029, 16.276], [10.843, 8.78, 18.266], [3.895, 5.191, 21.837], [1.498, 3.442, 19.834], [1.459, 8.694, 21.792], [1.794, -0.073, 17.763], [9.545, 1.754, 16.508], [9.147, 8.693, 21.84], [7.019, 3.386, 17.726], [6.746, 3.447, 19.827], [4.441, 5.101, 16.512], [4.37, 1.806, 16.211], [1.564, 7.128, 17.785], [7.998, 3.444, 21.413], [3.901, 8.698, 21.836], [6.705, 8.696, 21.781], [5.337, 8.697, 20.307], [10.874, 3.447, 16.271], [10.589, 8.695, 20.318], [3.9, 1.695, 21.836], [10.823, 10.173, 16.228], [4.217, 3.444, 20.019], [8.399, 3.363, 16.131], [10.632, 7.026, 16.392], [2.766, 8.694, 17.346], [4.221, 6.945, 20.027], [1.851, 6.902, 14.069], [5.337, 1.696, 20.306], [8.001, -0.057, 21.413], [1.456, 1.696, 21.795], [10.588, 1.696, 20.319], [2.75, 3.443, 21.417], [6.842, -0.105, 17.706], [10.443, 1.35, 14.561], [9.47, 6.948, 20.022], [6.7, 5.195, 21.784], [2.75, 6.944, 21.417], [6.747, 6.943, 19.825], [1.5, 6.947, 19.833], [5.529, 5.152, 18.199], [4.22, -0.053, 20.02], [3.123, 3.518, 16.042], [5.66, 3.508, 16.25], [2.755, -0.056, 21.418], [5.598, 1.727, 18.115], [6.768, 6.939, 17.628], [2.511, 0.66, 15.574], [10.85, 1.636, 18.096], [8.118, 1.604, 17.947], [1.453, 5.199, 21.785], [0.757, 3.243, 13.05], [9.143, 5.197, 21.836], [5.334, 5.194, 20.309], [1.565, 4.968, 13.278], [6.704, 1.697, 21.78], [5.661, 8.666, 18.228], [9.273, 8.172, 14.079], [9.601, 5.105, 16.463], [8.152, 0.066, 15.875], [9.473, -0.056, 20.027], [1.499, -0.056, 19.837], [6.748, -0.056, 19.827], [9.417, 8.609, 16.085], [10.584, 5.198, 20.312], [9.616, 2.199, 12.78], [4.568, 8.697, 16.57], [6.664, 0.398, 14.37], [10.835, 5.164, 18.173], [8.123, 0.909, 13.153], [5.292, 9.658, 11.601], [3.329, 8.793, 12.962], [10.021, 5.45, 14.34], [9.926, 9.529, 12.498]]}, "run_times": ["melt and quench of 2 cells with the learned potential PET-MAD, 64 runs (153 atoms): 2,410 to 6,810 s each on 4 vCPUs (AMD EPYC, Intel Xeon).", "r²SCAN relaxation, 128 runs (153 atoms): 100 to 807 s each on 16 vCPUs (AMD EPYC, Intel Xeon).", "HSE06 single point, 4 runs (153 atoms): 536 to 932 s each on 16 vCPUs (AMD EPYC, Intel Xeon)."]}